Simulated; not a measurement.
{"formula": "BaNiO3", "space_group": "P6_3/mmc", "property": "Seebeck coefficient against doping and temperature", "of": {"carriers": "holes"}, "method": {"name": "Boltzmann equation at a constant relaxation time, on r²SCAN+U's bands with spin–orbit coupling", "program": "The DFT code and BoltzTraP2 26.3.1"}, "notes": ["Each mass is that of one parabolic band with as many holes and the same conductivity or Seebeck coefficient.", "The values without an axis are for grains of all orientations side by side.", "While one sign of carrier conducts, the coefficient depends on how the relaxation time changes with energy, and not on its length. The second set of values has scattering in proportion to the density of states, which in doped crystals missed measurements by more, nearly always falling short, and sometimes had the wrong sign.", "Doping only moves the Fermi level in the static crystal's bands, which is crude at 10²¹ per cm³. Phonon drag and polarons are left out, and whether the crystal can be so doped or so heated isn't calculated.", "The remaining notes are on the crystal's structure and ground state.", "In a compound of low-spin Fe, Co or Ni without moments, the gap in r²SCAN+U can be too wide as well as too narrow."], "caution": "Some of these results are doubtful; see the notes after them.", "structure": {"cell": {"a": 5.65, "c": 4.779}, "sites": [["Ba", "2c", "1/3", "2/3", 0.25], ["Ni", "2a", 0, 0, 0], ["O", "6h", 0.8532, 0.7064, 0.25]], "relaxed_in": "r²SCAN+U (U = 2.4 eV on Ni)", "starting_structure": "a measured one from the Crystallography Open Database"}, "values": {"net_doping_per_cm3": [1e+18, 1e+19, 1e+20, 1e+21], "seebeck_coefficient_microvolt_per_K": {"300 K": [732, 534, 339, 167], "600 K": [839, 641, 443, 252], "900 K": [886, 688, 489, 293]}, "seebeck_coefficient_with_scattering_by_density_of_states_microvolt_per_K": {"300 K": [640, 442, 252, 95], "600 K": [759, 560, 364, 180], "900 K": [823, 625, 427, 236]}, "seebeck_coefficient_by_axis_microvolt_per_K": {"a": {"300 K": [736, 538, 344, 174], "600 K": [850, 651, 454, 262], "900 K": [895, 696, 498, 302]}, "c": {"300 K": [722, 523, 327, 150], "600 K": [808, 610, 412, 218], "900 K": [851, 654, 455, 259]}}, "conductivity_over_relaxation_time_1e18_per_ohm_m_s": {"300 K": [0.0078, 0.078, 0.78, 7.5], "600 K": [0.0068, 0.068, 0.67, 6.6], "900 K": [0.0058, 0.058, 0.58, 5.7]}, "conductivity_over_relaxation_time_by_axis_1e18_per_ohm_m_s": {"a": {"300 K": [0.0084, 0.084, 0.83, 8.1], "600 K": [0.0077, 0.077, 0.77, 7.6], "900 K": [0.0069, 0.069, 0.69, 6.8]}, "c": {"300 K": [0.0067, 0.067, 0.67, 6.1], "600 K": [0.0049, 0.049, 0.49, 4.5], "900 K": [0.0036, 0.036, 0.36, 3.4]}}, "undoped_seebeck_coefficient_microvolt_per_K": {"900 K": 40}, "undoped_seebeck_coefficient_with_scattering_by_density_of_states_microvolt_per_K": {"900 K": null}, "undoped_seebeck_coefficient_by_axis_microvolt_per_K": {"a": {"900 K": 478}, "c": {"900 K": -605}}, "undoped_conductivity_over_relaxation_time_1e18_per_ohm_m_s": {"900 K": 0.00012}, "undoped_conductivity_over_relaxation_time_by_axis_1e18_per_ohm_m_s": {"a": {"900 K": 0.00011}, "c": {"900 K": 0.00015}}, "undoped_carriers_of_each_sign_per_cm3": {"900 K": 1.1e+16}, "fermi_level_below_the_valence_band_top_eV": {"300 K": [-0.14, -0.08, -0.02, 0.05], "600 K": [-0.36, -0.24, -0.12, 0.0], "900 K": [-0.61, -0.43, -0.25, -0.06]}, "conductivity_mass_in_electron_masses": {"300 K": [3.6, 3.6, 3.6, 3.8], "600 K": [4.2, 4.2, 4.2, 4.3], "900 K": [4.9, 4.9, 4.9, 5.0]}, "seebeck_mass_in_electron_masses": {"300 K": [6.3, 6.4, 6.5, 7.2], "600 K": [7.3, 7.3, 7.3, 7.4], "900 K": [7.0, 7.0, 7.0, 6.9]}, "highest_power_factor_over_relaxation_time_1e10_W_per_m_K2_s": {"300 K": 21, "600 K": 42, "900 K": 49}, "doping_at_that_power_factor_per_cm3": {"300 K": 1e+21, "600 K": 1e+21, "900 K": 1e+21}, "seebeck_coefficient_at_that_power_factor_microvolt_per_K": {"300 K": 167, "600 K": 252, "900 K": 293}, "gap_of_these_bands_eV": 1.94}, "ground_state": {"method": "r²SCAN+U", "program": "dft", "energy_above_hull_meV_per_atom": 0, "magnetic_order": "none"}, "notes_on_the_results": {"notes": ["The bands have a gap of 1.94 eV, against a gap of 1.95 eV without spin–orbit coupling.", "Within 0.3 eV of their top, the valence bands have maxima at Γ (one valley, shared by 2 bands), at Γ (one valley, 0.08 eV lower), at A (one valley, 0.16 eV lower), at A (one valley, 0.22 eV lower) and further off at other points. Valleys with a barrier of under 15 meV between them count as one. Where two bands cross, the interpolation can make the crossing look like a valley.", "The sums count the calculated bands' states within 1.2 eV of the band edges, with BoltzTraP2's limit on the Fermi function's argument (fd._FD_XMAX) set to 60. For the second set, our script finds the mean squared velocity at each energy in bins of 0.005 meV, on up to eight randomly shifted k-meshes.", "BoltzTraP2 interpolated the bands from 100 k-points that symmetry leaves distinct, and misses further points near the edges by about 2 meV. As a check, the sums were repeated with those further points in the interpolation, with other random shifts. That changes the given tables of Seebeck coefficients and conductivities by 6% or less, with a coefficient's size taken as at least 86 μV/K and at most 500. Any that it changes by over 10%, or doesn't give, is null, as is an axis's coefficient wherever its conductivity is. So is any mass or power factor that rests on one, or itself changes by over 10%, or whose best doping isn't settled.", "The undoped values hang on the gap, and the coefficient above all on the assumption that electrons and holes have the same relaxation time. At 900 K they hold only for a perfect crystal, since a real one's defects can outnumber so few carriers. At 300 and 600 K so few carriers cross the gap that they aren't given.", "The highest power factor is sought among the dopings of 10¹⁷ to 10²¹ per cm³ that give the coefficient the carriers' own sign, and leave the Fermi level within 0.5 eV of the gap. At 300, 600 and 900 K it is still rising at one of those limits."], "on_the_method": {"known_error": "In our only tests with gaps over 1 eV in r²SCAN, on three oxides and TiCoSb, whose gaps reach 2.2 eV, it fell short of all 14 measured coefficients, typically by a third."}}, "run_times": {"this_property": ["r²SCAN+U+SOC single point with band energies, 2 runs (10 atoms, 80 k-points): 19 s (bands at 40 k-points) and 32 s (bands at 80 k-points) on 16 vCPUs (AMD EPYC).", "r²SCAN+U+SOC single point with band energies (10 atoms, 80 k-points, bands at 12 k-points): 39 s on 4 vCPUs (AMD EPYC).", "BoltzTraP2, band interpolation and Boltzmann transport, 2 runs (10 atoms, 12 bands): 19 s (132 irreducible k-points) and 24 s (100 irreducible k-points) on 4 vCPUs (AMD EPYC).", "BoltzTraP2, band interpolation and search for valleys (10 atoms, 12 bands, 100 irreducible k-points): 4 s on 4 vCPUs (AMD EPYC).", "Together these used 19 vCPU-minutes."]}}